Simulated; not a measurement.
{"formula": "TiAl3", "space_group": "Pm-3m", "property": "lattice thermal conductivity", "of": {"temperature_K": 300}, "method": {"name": "the phonons' Boltzmann equation with three-phonon, four-phonon and isotope scattering but none by electrons, and wave-like tunnelling between branches, on forces from r²SCAN", "program": "The DFT code, phono3py 4.13 and FourPhonon 1.3, with our own scripts for the force constants", "known_error": "In our test on six metals, against the lattice's part in published calculations that have the electrons' scattering, three came within 15% and three were about 2 to 4 times too high, and four carbides and nitrides that we checked for their high values were 4 to 9 times too high."}, "notes": ["The conductivity is a mean over directions, for the perfect lattice as it is at 0 K, whether or not that survives to this temperature.", "The force constants were fitted to the forces in 72 randomly displaced supercells, without the long-range forces of Born charges, which need a gap.", "In r²SCAN the crystal has no gap, or one of under 0.1 eV. Heat that electrons carry, which is most of a good metal's, is left out, and so is their scattering of phonons. In our test, InAs, InSb and black phosphorus, whose calculated gaps are under 0.1 eV, came within 13% of their measured conductivities. Cu, TiC and θ-TaN came within 15% of the lattice's part in published calculations that have that scattering, but W was 4 times as high. Al was about 2 to 3.5 times as high as published even without it. TiN, HfN, TaC and NbC, which were checked for their high values, were 4 to 9 times as high as published lattice parts.", "The strongest bonds set the cubic forces' share, which says little of a loosely held atom.", "The carriers' medians are weighted by the heat that each mode carries, and that of the free path needn't be the product of the other two. These medians follow whichever modes still carry the heat, so more scattering can raise them.", "Branches are counted from the lowest at each wavevector.", "The phonons' mesh has 3,375 wavevectors, and a listed mode's share of the heat is that of all its equivalent wavevectors together. The modes nearest Γ also stand for the longer waves that the mesh misses, so their shares, and those of the lowest frequencies, depend on the mesh. The four-phonon rates are sampled at random, so the lifetime and share of a mode that is scattered mostly that way can be far off.", "Tunnelling between branches is in the conductivity, and is left out of the shares of the heat and of the medians. Tunnelling isn't calculated again for any figure in grains, with one isotope or without four-phonon scattering.", "The grains' walls are taken to scatter every phonon.", "The heat capacity and the diffusivity too are the vibrations' alone.", "The supercells' electrons are smeared by 0.2 eV, which weakens any anomaly that comes from the Fermi surface.", "Wavevectors q are in the reciprocal axes of the conventional cell."], "caution": "The crystal's structure or ground state is in some doubt; see the notes after the results.", "structure": {"cell": {"a": 3.956}, "sites": [["Ti", "1a", 0, 0, 0], ["Al", "3c", 0, 0.5, 0.5]], "relaxed_in": "r²SCAN", "starting_structure": "a calculated one from the Materials Cloud three-dimensional crystals database, as copied in the data set Massive Atomic Diversity"}, "values": {"conductivity_W_per_m_K": 29, "isotopically_pure_conductivity_W_per_m_K": 31, "conductivity_in_100_nm_grains_W_per_m_K": 22, "lattice_thermal_diffusivity_mm2_per_s": 12, "isochoric_heat_capacity_MJ_per_m3_K": 2.34, "heat_carriers": {"median_free_path_nm": 25, "median_speed_km_per_s": 3.1, "median_lifetime_ps": 8.2, "percent_of_heat_capacity_that_carries_half_the_heat": 13}, "frequency_below_which_heat_is_carried_cm-1": {"50%": 191, "90%": 287}, "percent_of_heat_by_frequency_cm-1": {"0 to 50": 6, "50 to 100": 9, "100 to 150": 12, "150 to 200": 25, "200 to 250": 17, "250 to 300": 24, "300 to 350": 6}, "percent_of_heat_by_branch": {"1": 17, "2": 17, "3": 23, "4": 5, "5": 6, "6": 10, "7 to 12": 20}, "modes_that_carry_the_most_heat": [{"branch": 3, "at": "q = (1/15, 0, 0)", "equivalent_wavevectors": 6, "frequency_cm-1": 43, "speed_km_per_s": 7.6, "lifetime_ps": 64, "percent_of_heat": 2.8}, {"branch": 3, "at": "q = (1/15, 1/15, 0)", "equivalent_wavevectors": 12, "frequency_cm-1": 65, "speed_km_per_s": 8.0, "lifetime_ps": 18, "percent_of_heat": 1.4}, {"branch": 3, "at": "q = (1/5, 2/15, 1/15)", "equivalent_wavevectors": 48, "frequency_cm-1": 163, "speed_km_per_s": 6.8, "lifetime_ps": 6.9, "percent_of_heat": 1.2}, {"branch": 3, "at": "q = (4/15, 2/15, 1/15)", "equivalent_wavevectors": 48, "frequency_cm-1": 189, "speed_km_per_s": 5.5, "lifetime_ps": 8.0, "percent_of_heat": 1.0}, {"branch": 3, "at": "q = (2/15, 1/15, 0)", "equivalent_wavevectors": 24, "frequency_cm-1": 99, "speed_km_per_s": 7.6, "lifetime_ps": 8.3, "percent_of_heat": 0.9}, {"branch": 3, "at": "q = (1/5, 2/15, 2/15)", "equivalent_wavevectors": 24, "frequency_cm-1": 179, "speed_km_per_s": 6.3, "lifetime_ps": 12, "percent_of_heat": 0.9}, {"branch": 1, "at": "q = (1/15, 1/15, 0)", "equivalent_wavevectors": 12, "frequency_cm-1": 35, "speed_km_per_s": 4.3, "lifetime_ps": 34, "percent_of_heat": 0.8}, {"branch": 3, "at": "q = (2/15, 1/15, 1/15)", "equivalent_wavevectors": 24, "frequency_cm-1": 110, "speed_km_per_s": 7.7, "lifetime_ps": 6.4, "percent_of_heat": 0.8}], "heat_capacity_weighted_anharmonic_linewidth_percent_of_frequency": 0.38, "cubic_forces_at_classical_thermal_displacements_percent_of_harmonic": 13, "four_phonon_percent_of_heat_carrying_phonons_scattering": 15, "tunnelling_percent_of_conductivity": 1}, "measured": ["Measured on TiAl3 (I4/mmm): thermal conductivity 33.5 W/(m K)."], "ground_state": {"method": "r²SCAN", "program": "dft", "energy_above_hull_meV_per_atom": 33, "magnetic_order": "none"}, "notes_on_the_results": {"notes": ["The conductivity would be 28% higher without four-phonon scattering, and 7% lower in the relaxation-time approximation.", "Our own correction for the longest sound waves, which phono3py's mesh samples poorly, gives 3% of the conductivity.", "A separate calculation of its harmonic spectrum, by frozen waves, found no imaginary mode at its own wavevectors.", "The remaining notes are on the crystal's structure and ground state.", "The crystal lies 33 meV per atom above another structure of this formula, in space group I4/mmm."]}, "run_times": {"this_property": ["Drawing of randomly displaced supercells: 1 s on 4 vCPUs (Intel Xeon).", "r²SCAN single point, 70 runs: from 6 s (20 atoms, 60 k-points) to 21 s (32 atoms, 80 k-points) on 16 vCPUs (AMD EPYC), summing to 12 min.", "r²SCAN single point, 6 runs (16 atoms): from 14 s (4×4×4 k-mesh) to 15 s (75 k-points) on 4 vCPUs (AMD EPYC), summing to 88 s.", "phono3py and FourPhonon, phonon Boltzmann transport with three-phonon scattering and randomly sampled four-phonon processes, after a fit of force constants to given forces (4 atoms, 3,375 three-phonon q-points): 81 s on 16 vCPUs (Intel Xeon).", "Together these used 3.6 vCPU-hours."]}}